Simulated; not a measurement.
{"formula": "CsRb(N3)2", "space_group": "I422", "property": "Bader charges", "method": {"name": "r²SCAN, with Bader's analysis of the density", "program": "our DFT code", "known_error": "In our tests on over 100 crystals, our DFT code's and VASP's mean charges of an element differed by 0.01 e in the median, and by about 0.3 e at most, in perchlorates, where our DFT code's match a calculation with all the electrons."}, "notes": ["Sites are numbered by element in the order of the structure's list, and are given only where an element's atoms differ by 0.05 e or more.", "A Bader charge is not an oxidation state: in a salt it's usually smaller, and in an alloy it also counts how the atoms share the space.", "Our own script averages the atoms' charges, and gives any maximum of the density on a bond between two like atoms of a non-metal or metalloid to those atoms.", "The remaining notes are on the crystal's structure and ground state.", "r²SCAN makes azides too stable beside N₂. So an azide can seem stable though the real one would release energy by giving off N₂.", "The gap in r²SCAN is typically 20 to 30% too narrow, by our tests."], "structure": {"cell": {"a": 6.459, "c": 7.816}, "sites": [["Cs", "2a", 0, 0, 0], ["Rb", "2b", 0, 0, 0.5], ["N", "4d", 0, 0.5, 0.25], ["N", "8j", 0.3711, 0.8711, 0.25]], "relaxed_in": "r²SCAN", "starting_structure": "a calculated one from the Open Quantum Materials Database"}, "values": {"mean_charges_e": {"Cs": 0.87, "Rb": 0.88, "N": -0.29}, "charges_of_unlike_sites_e": {"N1": -0.25, "N2": -0.31}, "mean_basin_volumes_Å3": {"Cs": 35.4, "Rb": 28.4, "N": 16.5}}, "ground_state": {"method": "r²SCAN", "program": "our DFT code", "energy_above_hull_meV_per_atom": 7, "magnetic_order": "none"}, "run_times": {"this_property": ["Our DFT code, r²SCAN single point with Bader charges (8 atoms, 6×6×6 k-mesh): 14 s on 4 vCPUs (Intel Xeon)."]}}